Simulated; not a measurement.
{"formula": "Sr4GeSe5", "space_group": "I4", "property": "relaxed structure and formation energy", "method": {"name": "r²SCAN+rVV10", "program": "dft", "known_error": "On compounds with a large volume per atom in our tests, it missed measured formation enthalpies by 0.06 eV per atom and volumes by 1.7% on average. Its competing phases and elements may have used any of our builds. Put on one zero, their energies agreed within 0.13 meV per atom in nine of ten, but about one magnetic run in fifty ended in another state."}, "notes": ["A learned potential took the relaxation's first steps, and DFT finished it. No distortion of lower symmetry was looked for, except any that an order of spins or orbitals brings, so the crystal may be unstable against one.", "The hull is built from a list of measured and predicted phases of these elements, in the same method. Most of those were relaxed by a learned potential and then loosely by DFT, which in a few left the potential's cell as it was.", "A label such as Se1 counts that element's sites, in the structure's order.", "The formation energy is relative to fcc Sr (ferromagnetic in r²SCAN+rVV10, unlike the real metal; the moments lower that metal by about 8 meV per Sr atom), diamond Ge and trigonal Se.", "Our list of phases has no other structure of this formula, so none was compared.", "The gap in r²SCAN+rVV10 is typically 20 to 30% too narrow, by our tests."], "values": {"formation_energy_eV_per_atom": -1.91, "energy_above_hull_meV_per_atom": 57, "cohesive_energy_eV_per_atom": 4.44, "band_gap_eV": 2.65, "gap_is_direct": false, "least_direct_gap_eV": 2.83, "density_g_per_cm3": 4.64, "volume_Å3_per_atom": 29.28, "magnetic_order": "none", "dimensions_of_bonding": 3, "is_polar": true, "nearest_neighbours_Å": {"Ge–Se": 2.52, "Sr–Se": 3.07}, "neighbours": {"Sr": "6 Se at 3.07 to 3.16 Å [SrSe₆ octahedron, angles 82 to 95°]", "Ge": "5 Se (1 at 2.52 and 4 at 2.99 Å) [GeSe₅ square pyramid]", "Se1": "1 Ge at 2.52 Å and 4 Sr at 3.09 Å", "Se2": "1 Ge at 2.99 Å and 5 Sr at 3.07 to 3.16 Å"}, "lowest_mixture_of_other_formulas": [{"formula": "SrSe", "space_group": "Fm-3m", "share_of_atoms": 0.667, "formation_energy_eV_per_atom": -2.388, "structure_is_from": "the Materials Project"}, {"formula": "Sr2Ge2Se5", "space_group": "P2_1/c", "share_of_atoms": 0.3, "formation_energy_eV_per_atom": -1.252, "structure_is_from": "the Materials Project"}, {"formula": "Ge", "share_of_atoms": 0.033}], "energy_above_that_mixture_meV_per_atom": 57}, "structure": {"cell": {"a": 9.719, "c": 6.2}, "sites": [["Sr", "8c", 0.0997, 0.3, 0], ["Ge", "2a", 0, 0, 0.4629], ["Se", "2a", 0, 0, 0.056], ["Se", "8c", 0.0968, 0.2913, 0.4988]], "relaxed_in": "r²SCAN+rVV10", "before_relaxation": {"source": "a calculated one from the Alexandria database", "space_group": "I4", "cell": {"a": 9.816, "c": 6.266}, "sites": [["Sr", "8c", 0.1001, 0.3, 0], ["Ge", "2a", 0, 0, 0.4605], ["Se", "2a", 0, 0, 0.0518], ["Se", "8c", 0.0966, 0.2911, 0.4985]]}}, "notes_on_the_results": {"notes": ["Through its 6 Se, Sr shares edges with 9 Sr and 2 Ge, and corners with 5 Sr (Sr–Se–Sr 167 to 177°) and 2 Ge. Through its 5 Se, Ge shares edges with 8 Sr, and corners with 8 Sr.", "The relaxed crystal is itself among the listed phases, one from Alexandria.", "No moments survive from a start with parallel spins.", "The band gap is indirect, from a point near k = (0.31, 0.11, 0) to the zone-boundary point k = (1, 0, 0). The least direct gap lies at the zone-boundary point k = (0.5, 0.5, 0). Here k is in the reciprocal axes of the conventional cell."]}, "run_times": {"relaxation_and_ground_state": ["The learned potential PET-MAD, first guess at the structure, which DFT may not use (10 atoms): 15 s on 4 vCPUs (AMD EPYC).", "r²SCAN+rVV10 single point, 2 runs (10 atoms): 11 s (32 k-points, spin-polarised) and 20 s (160 k-points) on 4 vCPUs (AMD EPYC).", "r²SCAN+rVV10 relaxation (10 atoms, 32 k-points, 5 steps): 15 s on 4 vCPUs (AMD EPYC).", "r²SCAN+rVV10 single point with band energies, 2 runs (10 atoms, 32 k-points): 14 s (bands at 10 k-points) and 30 s (bands at 46 k-points) on 4 vCPUs (AMD EPYC).", "r²SCAN+rVV10 single point with band energies (10 atoms, 32 k-points, bands at 63 k-points): 20 s on 16 vCPUs (AMD EPYC).", "Together these used 12 vCPU-minutes."]}}